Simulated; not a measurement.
{"formula": "Si2NCl5", "space_group": "P2_1/c", "property": "refractive index and optical absorption", "method": {"name": "r²SCAN+rVV10 by independent particles, moved to HSE06's gap, without excitons, local fields, phonons or spin–orbit coupling", "program": "dft", "known_error": "In our tests on three crystals of molecules or rare-gas atoms the refractive index was 6 to 9% too high, partly because their relaxed cells are denser than the measured ones."}, "notes": ["The onsets rest on HSE06's gap, which is too narrow in such crystals, and leave out excitons, which lower a real edge and so take back much of that error, or reverse it. In our two tests, that gap lay 0.3 and 0.4 eV above the measured edge of absorption.", "The remaining notes are on the crystal's structure and ground state.", "In a crystal of molecules, the gap in r²SCAN+rVV10 was typically 35 to 45% narrower than by G₀W₀ in our tests."], "structure": {"cell": {"a": 6.342, "b": 12.579, "c": 11.019, "beta": 111.6}, "sites": [["Si", "4e", 0.0678, 0.0908, 0.4919], ["Si", "4e", 0.2939, 0.5043, 0.2731], ["N", "4e", 0.1375, 0.5071, 0.1108], ["Cl", "4e", 0.05, 0.7257, 0.9561], ["Cl", "4e", 0.0977, 0.0289, 0.8778], ["Cl", "4e", 0.3133, 0.1307, 0.4242], ["Cl", "4e", 0.4422, 0.6475, 0.3317], ["Cl", "4e", 0.469, 0.611, 0.6939]], "relaxed_in": "r²SCAN+rVV10", "starting_structure": "a measured one from the Crystallography Open Database"}, "values": {"refractive_index_at_long_wavelengths": 1.65, "electronic_permittivity": 2.72, "refractive_index_at_589_nm": 1.67, "refractive_index_at_589_nm_by_polarisation": {"at 42° from c": 1.62, "along b": 1.69, "at 21° from a": 1.7}, "birefringence_at_long_wavelengths": 0.074, "birefringence_at_589_nm": 0.078, "abbe_number": 52, "onset_of_direct_absorption_at_1_per_μm_eV": 7.17, "onset_above_band_gap_eV": 0.42, "onset_of_direct_absorption_at_10_per_μm_eV": 7.44, "direct_absorption_at_589_nm_per_μm": 0, "efficiency_of_an_ideal_solar_cell_0.5_μm_thick_by_direct_absorption_percent": 0.0}, "ground_state": {"method": "r²SCAN+rVV10", "program": "dft", "energy_above_hull_meV_per_atom": 30, "magnetic_order": "none"}, "notes_on_the_results": {"notes": ["Every transition is moved up by 0.89 eV, which makes the least direct gap 6.76 eV, as in HSE06. That is also its band gap, to within 0.02 eV.", "The transition across r²SCAN+rVV10's least direct gap, at Γ, is forbidden or nearly so: its Kane energy 2|p|²/m is under 0.01 eV. The first transition at that point whose mean Kane energy is 1 eV or more lies 0.72 eV higher.", "Direct absorption that is under 1 per μm, but can still matter in a thick piece, begins at the least direct gap of 6.76 eV.", "Some polarisation reaches 1 per μm at 7.13 eV, and at 7.41 eV all of them do, a spread of 0.28 eV.", "Up to 14 eV, the mean ε₂, smoothed, has peaks of 5.3 at 11.5 eV and 4.7 at 12.1 eV.", "The remaining notes are on the crystal's structure and ground state.", "Its volume ends 7% smaller than in the measured structure from which it began. The calculation leaves out thermal and zero-point expansion."]}, "run_times": {"this_property": ["HSE06 single point with band energies (32 atoms, 6 k-points, bands at 2 k-points): 82 s on 32 vCPUs (Intel Xeon).", "r²SCAN+rVV10 single point with independent-particle optics, 2 runs (32 atoms, 24 k-points): 19 s (1 k-point for the optics, 93 empty bands) and 9.0 min (160 empty bands) on 16 vCPUs.", "Together these used 3.2 vCPU-hours."]}}